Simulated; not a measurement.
{"material": "amorphous W₇₆Zr₂₄", "nominal_atomic_percent": {"W": 76.0, "Zr": 24.0}, "how_its_cells_were_made": "The learned potential PET-MAD-S 1.6 cooled 6 melts of about 100 atoms (starting temperature 2800 to 3300 K) at 24 to 230 K/ps, with its pressure corrected to DFT's, to 45% of their starting temperature, and then to 300 K in a few ps. VASP, in r²SCAN at one k-point, without spin, then relaxed each glass's atoms and volume at 0 K. So fast a quench leaves more disorder than a real glass has, and the composition may really crystallise or unmix.", "cell": "Number 3 of 6. One cell's values scatter about the glass's.", "atoms_in_the_cell": {"W": 76, "Zr": 24}, "structure": {"method": "A learned potential's quench, relaxed in r²SCAN by VASP.", "cubic_cell_side_angstrom": 12.17, "positions_angstrom": {"W": [[3.68, 7.51, 10.82], [1.04, 5.53, 4.17], [0.58, 2.35, 9.03], [5.73, 3.65, 2.52], [2.29, 4.26, 8.11], [1.49, 10.13, 4.5], [6.77, 1.11, 9.4], [0.12, 0.63, 4.67], [8.95, 6.37, 1.17], [0.61, 6.41, 7.09], [11.51, 10.74, 2.82], [3.93, 12.04, 7.77], [11.24, 12.11, 8.04], [3.96, 9.5, 8.54], [6.28, 10.94, 1.74], [11.96, 9.16, 7.24], [6.39, 11.57, 4.23], [9.35, 9.78, 8.1], [0.52, 11.12, 0.37], [9.98, 3.79, 1.21], [11.12, 8.49, 1.59], [7.58, 6.68, 5.71], [4.33, 10.1, 5.73], [5.48, 9.51, 11.1], [6.39, 6.52, 2.23], [0.79, 4.21, 1.64], [11.38, 4.58, 8.34], [11.09, 5.92, 2.71], [9.89, 7.6, 6.77], [0.71, 3.69, 6.07], [3.09, 5.52, 5.83], [1.49, 6.77, 1.66], [11.26, 3.33, 3.8], [4.41, 4.99, 10.07], [6.55, 10.73, 8.67], [7.25, 4.27, 0.51], [10.66, 5.52, 5.47], [3.36, 4.53, 3.2], [5.05, 7.65, 6.17], [9.84, 0.99, 3.79], [4.51, 8.45, 1.13], [8.71, 10.76, 3.22], [8.69, 2.05, 11.51], [2.63, 9.89, 11.27], [9.05, 11.9, 9.74], [5.94, 0.46, 6.53], [3.41, 6.75, 8.25], [4.41, 11.87, 10.35], [6.86, 3.78, 10.02], [1.79, 2.53, 3.94], [2.78, 2.53, 1.38], [7.13, 2.65, 7.49], [11.16, 7.11, 9.25], [5.63, 5.5, 4.51], [8.09, 9.41, 10.52], [6.23, 8.69, 3.64], [1.56, 1.41, 6.92], [11.34, 0.63, 10.78], [9.87, 7.96, 11.51], [2.35, 8.24, 6.28], [1.88, 0.05, 2.5], [6.87, 11.8, 11.55], [3.09, 0.17, 5.07], [0.8, 8.1, 11.66], [3.86, 11.52, 0.72], [1.42, 5.88, 10.13], [12.14, 7.98, 4.34], [1.75, 9.37, 1.95], [1.63, 10.88, 6.89], [7.7, 8.84, 1.15], [11.55, 6.0, 12.12], [9.58, 2.41, 9.09], [3.97, 10.47, 3.14], [1.52, 8.48, 9.0], [2.41, 3.56, 11.02], [1.93, 1.1, 11.59]], "Zr": [[10.58, 10.45, 5.44], [3.45, 7.58, 3.66], [9.16, 7.92, 3.77], [8.68, 4.94, 7.63], [7.2, 2.58, 4.87], [11.3, 9.98, 10.18], [4.12, 2.79, 5.83], [11.72, 1.47, 1.61], [8.54, 4.7, 3.5], [4.7, 1.21, 2.98], [4.14, 2.32, 9.0], [11.64, 3.35, 11.25], [9.23, 5.09, 10.64], [5.28, 2.17, 12.0], [6.62, 6.81, 11.47], [9.54, 11.24, 0.46], [4.01, 5.36, 0.69], [5.5, 4.96, 7.38], [1.64, 11.74, 9.4], [8.61, 0.23, 6.77], [7.78, 1.5, 1.98], [7.47, 9.64, 6.03], [10.37, 2.47, 6.4], [6.66, 7.68, 8.55]]}}, "density": {"method": "The volume that VASP's r²SCAN gave after the learned potential's quench.", "known_error": "Against 31 measured amorphous metals it was 3% high on average, and its root-mean-square error in a change was 9%.", "g_per_cm3": 14.9}, "resistivity": {"method": "Calculated by the Kubo–Greenwood formula, in r²SCAN without spin, by our plane-wave PAW DFT code, at 500 eV on a shifted 3×3×3 mesh. The formula's delta function is broadened to a half-width of 0.1 eV at 1/e of its height. The conductivity is averaged over the axes. The structure is VASP's relaxed one, with no thermal motion, so the temperature enters only by the Fermi function. Spin–orbit coupling, localisation beyond the cell, and a real sample's impurities, voids and surfaces are left out.", "known_error": "It narrowly missed our bar on 93 measured amorphous metals with under 40% of Mn, Fe and Co. It was about 10% low on average, and the root-mean-square error of the logarithm was 26% (32% among films), against 53% for one constant. By a split made afterwards, the 71 that are based on transition metals give 21% against 28%, with 83% of clearly different pairs in the right order, where our bar is 85%. All ten that measure over 300 µΩ cm came out at 0.4 to 0.7 of that. Only one of the 93 held nitrogen, and none was a boride or phosphide of an early transition metal.", "at_300_k_microohm_cm": 144.0, "at_other_broadenings_microohm_cm": {"0.05 eV": 141.0, "0.2 eV": 142.0, "0.4 eV": 136.0}, "notes_on_the_results": {"cautions": ["Among the checked alloys that were calculated at 100 to 200 µΩ cm, one constant did as well as this method (22%), so a small difference from another such alloy may not be real."]}}, "density_of_states": {"method": "Our sums over the same levels, in r²SCAN without spin, by our plane-wave PAW DFT code, each broadened by exp(−x²/s²) with s = 0.15 eV, and counting both spins.", "known_error": "It wasn't checked against measurements. A measured Sommerfeld coefficient is larger than the bare one, by the electrons' coupling to vibrations and spins.", "at_the_fermi_level_per_ev_and_atom": 0.8}, "run_times": ["r²SCAN ground state and Kubo–Greenwood sums in our DFT code (100 atoms): 350 s on 16 vCPUs (AMD EPYC)."]}